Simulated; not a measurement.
{"formula": "TiNb2Au", "space_group": "P4/mmm", "property": "relaxed structure and formation energy", "method": {"name": "r²SCAN", "program": "our DFT code", "known_error": "On alloys and other crystals with few anions or none in our tests, it missed measured formation enthalpies by 0.05 eV per atom and volumes by 1.5% on average. Its competing phases and elements may have used any of our builds. Put on one zero, their energies agreed within 0.13 meV per atom in nine of ten, but about one magnetic run in fifty ended in another state."}, "notes": ["A learned potential took the relaxation's first steps, and DFT finished it. No distortion of lower symmetry was looked for, except any that an order of spins or orbitals brings, so the crystal may be unstable against one.", "The values with spin–orbit coupling rest on a further run, with no atom moved. All the others leave it out. In our tests on six compounds, our DFT code and VASP differed by 0.01 eV per atom on average in the coupling's effect on the formation energy.", "The hull is built from a list of measured and predicted phases of these elements, in the same method. Most of those were relaxed by a learned potential and then loosely by DFT, which in a few left the potential's cell as it was.", "In our tests the cohesive energies of 22 transition metals missed by 0.4 eV per atom on average, and a compound carries its elements' errors in proportion.", "The states at the Fermi level are averaged over about 0.1 eV.", "The formation energy is relative to ω-Ti (lower in r²SCAN than its usual form), bcc Nb and fcc Au."], "values": {"formation_energy_eV_per_atom": -0.148, "energy_above_hull_meV_per_atom": 100, "cohesive_energy_eV_per_atom": 5.39, "band_gap_eV": 0.0, "states_at_fermi_level_per_eV_per_atom": 1.0, "unenhanced_sommerfeld_coefficient_mJ_per_K2_per_mol_of_atoms": 2.37, "density_g_per_cm3": 10.34, "volume_Å3_per_atom": 17.29, "magnetic_order": "none", "formation_energy_with_spin_orbit_eV_per_atom": -0.179, "band_gap_with_spin_orbit_eV": 0.0, "states_at_fermi_level_with_spin_orbit_per_eV_per_atom": 1.01, "dimensions_of_bonding": 3, "is_polar": false, "nearest_neighbours_Å": {"Nb–Nb": 2.76, "Ti–Au": 2.76}, "neighbours": {"Ti": "4 Au at 2.76 Å and 8 Nb at 2.99 Å [cuboctahedron]", "Nb": "4 Nb at 2.76 Å, 4 Ti at 2.99 Å and 4 Au at 2.99 Å [cuboctahedron]", "Au": "4 Ti at 2.76 Å and 8 Nb at 2.99 Å [cuboctahedron]"}, "shortest_distances_of_other_pairs_Å": {"Ti–Ti": 3.9, "Au–Au": 3.9}, "lowest_mixture_of_other_formulas": [{"formula": "Ti3Nb3Au2", "space_group": "R32", "share_of_atoms": 0.545, "formation_energy_eV_per_atom": -0.301, "structure_is_by_analogy": true}, {"formula": "Nb13Au3", "space_group": "Pmmm", "share_of_atoms": 0.364, "formation_energy_eV_per_atom": -0.11, "structure_is_by_analogy": true}, {"formula": "TiAu", "space_group": "Pmma", "share_of_atoms": 0.091, "formation_energy_eV_per_atom": -0.478, "structure_is_from": "the Materials Project"}], "energy_above_that_mixture_meV_per_atom": 100}, "structure": {"cell": {"a": 3.904, "c": 4.539}, "sites": [["Ti", "1a", 0, 0, 0], ["Nb", "2e", 0, 0.5, 0.5], ["Au", "1c", 0.5, 0.5, 0]], "relaxed_in": "r²SCAN", "before_relaxation": {"source": "a calculated one from the Alexandria database", "space_group": "P4/mmm", "cell": {"a": 3.938, "c": 4.532}, "sites": [["Ti", "1a", 0, 0, 0], ["Nb", "2e", 0, 0.5, 0.5], ["Au", "1c", 0.5, 0.5, 0]]}}, "notes_on_the_results": {"notes": ["Another structure of this formula, one from our own calculations in space group Ama2, lies 99 meV per atom below the crystal. That structure has a formation energy of −0.247 eV per atom and 17.3 Å³ per atom, and is listed with 8 atoms in its primitive cell. On its own mesh of k-points, that structure's gap is zero in r²SCAN.", "No lower state came from starting with parallel or opposed spins. The first, coarse run had moments, which died in the relaxation."]}, "run_times": {"relaxation_and_ground_state": ["The learned potential PET-MAD, first guess at the structure, which DFT may not use (4 atoms): 11 s on 4 vCPUs (Intel Xeon).", "Our DFT code, r²SCAN single point, 16 runs: from 6 s (4 atoms, 490 k-points, light settings) to 32 s (8 atoms, 245 k-points, spin-polarised, light settings) on 4 vCPUs (Intel Xeon), summing to 4.2 min.", "Our DFT code, r²SCAN relaxation, 2 runs (4 atoms, 512 k-points, spin-polarised, 5 steps): 22 to 23 s each on 4 vCPUs (Intel Xeon).", "Our DFT code, r²SCAN relaxation (4 atoms, 2,880 k-points, 5 steps): 15 s on 16 vCPUs (Intel Xeon).", "Our DFT code, r²SCAN single point with band energies (4 atoms, 588 k-points, bands at 273 k-points): 10 s on 4 vCPUs (Intel Xeon).", "Our DFT code, r²SCAN single point with density of states (4 atoms, 2,048 k-points): 19 s on 4 vCPUs (Intel Xeon).", "Our DFT code, r²SCAN+SOC single point with density of states (4 atoms, 2,048 k-points): 17 s on 16 vCPUs (Intel Xeon).", "Together these used 31 vCPU-minutes."]}}